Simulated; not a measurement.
{"formula": "La2SiO5", "space_group": "P2_1/c", "property": "point defect", "of": {"defect": "interstitial Si"}, "method": {"name": "r²SCAN supercell at one k-point, searched from several starting structures in PBEsol, relaxed in VASP, given its energies by single points in our DFT code, corrected for its size, and set against HSE06's band edges", "program": "VASP 6.6.1 for the supercells' structures, with our DFT code for their energies, our DFT code for the band edges and the permittivity, and pydefect 0.10.1 for the correction", "known_error": "This sort of defect wasn't checked systematically, but donors' levels deeper than 0.1 eV were 0.4 eV from measured ones on average, and anion vacancies' 0.6 eV; formation energies were 0.5 eV off for Schottky and Frenkel pairs, nearly all in halides, and a like calculation of neutral oxygen vacancies was 0.8 eV off. All those tests but the oxygen vacancies' had VASP's energies for the supercells, and not our DFT code's. The cells weren't relaxed again in our DFT code, which would usually change the energies only slightly. A capture's relaxation and emission peak are more sensitive to that."}, "notes": ["Charges from +4 to −4 were calculated, in a supercell of 64 atoms whose images lie 9.7 Å apart. There, at one mean-value k-point, away from Γ, VASP relaxed 30 defect structures with PBEsol, and then, with r²SCAN, the best at each charge that the defect held. A relaxation stops, often at its first step in the second functional, once it is predicted to gain under 4 meV more in the first or 8 meV in the second, and that gain is counted. One that runs out of steps may have up to 50 meV left. The size correction (after Kumagai and Oba) uses a static permittivity of 13.3 to 15.9 by axis.", "The remaining notes are on the crystal's structure and ground state.", "The gap in r²SCAN is typically 20 to 30% too narrow, by our tests."], "caution": "Some of these results are doubtful; see the notes after them.", "structure": {"cell": {"a": 9.307, "b": 7.591, "c": 7.023, "beta": 108.86}, "sites": [["La", "4e", 0.0106, 0.125, 0.233], ["La", "4e", 0.3895, 0.1566, 0.0947], ["Si", "4e", 0.299, 0.5755, 0.0421], ["O", "4e", 0.112, 0.1269, 0.9531], ["O", "4e", 0.1207, 0.6313, 0.9944], ["O", "4e", 0.2916, 0.0725, 0.3674], ["O", "4e", 0.3656, 0.0372, 0.7515], ["O", "4e", 0.4087, 0.7412, 0.0529]], "relaxed_in": "r²SCAN", "starting_structure": "a calculated one from the Materials Project"}, "values": {"host_band_gap_eV": 6.24, "stable_charges": [4, 2, 0, -2, -4], "further_charges_may_be_stable": true, "transition_levels": [{"charges": "+4/+2", "above_valence_band_eV": 3.57, "below_conduction_band_eV": 2.67}, {"charges": "+2/0", "above_valence_band_eV": 4.05, "below_conduction_band_eV": 2.18}, {"charges": "0/-2", "above_valence_band_eV": 4.31, "below_conduction_band_eV": 1.93}, {"charges": "-2/-4", "above_valence_band_eV": 5.64, "below_conduction_band_eV": 0.6}], "formation_energy_with_fermi_level_at_valence_band_top_eV": {"+4": -10.85, "+3": -6.36, "+2": -3.71, "+1": 0.41, "0": 4.39, "-1": 8.93, "-2": 13.01, "-3": 18.82, "-4": 24.28}, "formation_energy_with_fermi_level_in_mid_gap_eV": 1.62, "growth_for_these_energies": {"favours_the_defect": "most", "chemical_potentials_from_elements_at_0_K_eV": {"Si": 0.0}, "in_equilibrium_with": ["elemental Si"]}, "opposite_growth": {"chemical_potentials_from_elements_at_0_K_eV": {"Si": -8.2}, "in_equilibrium_with": ["O₂ gas at 1000 K and 1 bar", "solid La₄SiO₈ (structure by analogy)"], "adds_to_formation_energy_eV": 8.2}, "capture_of_a_carrier": {"charge_before": 0, "captures": "hole", "zero_phonon_line_eV": 3.98, "relaxation_energy_eV": 0.89, "mean_phonon_energy_meV": 58, "huang_rhys_factor": 15.4, "classical_barrier_to_nonradiative_capture_eV": 2.66, "emission_peak_if_radiative_eV": 3.08, "emission_width_at_300_K_eV": 0.6}}, "ground_state": {"method": "r²SCAN", "program": "our DFT code", "energy_above_hull_meV_per_atom": 0, "magnetic_order": "none"}, "notes_on_the_results": {"notes": ["Aligned by the mean electrostatic potential, HSE06's valence-band top lies 0.71 eV below r²SCAN's, and its conduction-band bottom 0.40 eV above r²SCAN's, whose gap is 5.13 eV with the supercell's settings. Unless it is said below, a deep level stays put while those edges move, so its depth changes by that edge's shift.", "The formation energies and levels are from single points in our DFT code with r²SCAN, at the same k-point, on the structures that VASP relaxed: the perfect cell's and the defect's at charges of +4, +3, +2, +1, 0, −1, −2, −3 and −4. The elements' energies are our DFT code's too, as the chemical potentials are. The structures, the spins, the orbitals that decide which states count and the relaxation that follows a capture are VASP's. So are r²SCAN's own gap and band edges above, and the energy by which the perfect crystal traps a carrier, which therefore compares only roughly with the energies here.", "The level (+4/+2) takes more than one electron at once (negative U), and there the charge +3 lies 0.92 eV higher. The level (+2/0) takes more than one electron at once, but there the charge +1 lies 0.08 eV higher, so near that a negative U isn't shown. The level (0/−2) takes more than one electron at once (negative U), and there the charge −1 lies 0.23 eV higher. The level (−2/−4) takes more than one electron at once (negative U), and there the charge −3 lies 0.17 eV higher.", "At a charge of +2, it has 3 O at 1.69 to 1.77 Å, and 2 O atoms have moved 0.6 to 0.7 Å towards it. At a charge of +4, it has 4 O at 1.60 to 1.68 Å, and one La atom has moved 1.2 Å away from it. At a charge of 0, it has 2 O at 1.81 Å. At a charge of −2, it has 1 O at 1.80 Å, and 2 O atoms have moved 0.9 to 1.1 Å away from it. At a charge of −4, it has 2 Si at 2.32 to 2.39 Å, 2 O at 2.72 to 2.75 Å and 4 La at 2.90 to 3.24 Å, and one O atom has moved 1.4 Å away from it.", "At a charge of 0 the defect can capture a hole from the valence-band top, which frees 3.98 eV. The atoms then move, by 2.3 amu^½ Å in mass-weighted distance, and give 0.89 eV to phonons, so the emission peaks at 3.08 eV. Of that relaxation, 0.42 eV is the correction for the cell's size, mostly for the ions' polarisation beyond it. The motion and its forces are only those within the cell. By the forces that set off that motion, the phonons' mean energy is 58 meV, and so the Huang–Rhys factor is 15. That makes the band 0.54 eV wide at half its height in the cold, and 0.60 eV at 300 K. The two states' parabolas cross 2.7 eV up, which is the classical barrier to capture without light. Any error in HSE06's gap passes into these energies. This capture is at the level (+1/0), 3.98 eV above the valence-band top and 2.26 eV below the conduction-band bottom. That isn't among the levels above, since the state at a charge of +1 misses being stable by 0.08 eV where it comes nearest. In that state, with one unpaired electron and 59% of the atoms' spin on one Si and one La, it has 2 O at 1.72 to 1.76 Å. Stiff modes rule the phonons' mean energy, so the Huang–Rhys factor is a lower bound. The hole is taken from its band's edge, though by this method it first traps itself in this crystal, by 0.65 eV, which would lower the zero-phonon line by as much. In our tests in GaN, this method's emission peaks were 0.15 to 0.9 eV too low.", "Much of the conduction-band bottom lies on La, whose 4f levels r²SCAN misplaces, so the defect's levels are less sure than usual.", "O₂ is taken as no richer than at 1000 K and 1 bar, and all else is at 0 K. With the Fermi level less than 2.71 eV above the valence-band top, or less than 0.16 eV below the conduction-band bottom, its energy is below zero, so it would form until it had pushed the Fermi level back.", "The size correction reaches 2.7 eV, so the energy at a charge of +4 and +3 is less sure. Each charge's spin was chosen in PBEsol, at a k-point that splits degenerate levels, so a higher one may be the true one. Only its likeliest places were calculated, so a lower one may have been missed. Only the nearest neighbours are listed, so longer bonds may be left out. HSE06 often makes so wide a gap too narrow, by a few tenths of an eV or, in the widest, by over 2 eV, so levels may lie further from one edge or both than is given, and one just inside the true gap may be missed. The edges' error also passes into the formation energies of charged states, and of those with a shallow or localised carrier.", "The remaining notes are on the crystal's structure and ground state.", "Learned potentials relaxed some other structures of this formula and put them higher, and DFT didn't calculate them, so one may still be lower."]}, "run_times": {"this_property": ["Our DFT code, r²SCAN single point, 11 runs: from 11 s (32 atoms, 24 k-points) to 43 s (65 atoms, 1 k-point, spin-polarised, charged cell) on 4 vCPUs, summing to 5.5 min.", "Our DFT code, HSE06 single point with band energies (32 atoms, 12 k-points, bands at 4 k-points): 3.3 min on 16 vCPUs (AMD EPYC).", "Our DFT code, r²SCAN single point with band energies (32 atoms, 54 k-points, bands at 4 k-points): 13 s on 16 vCPUs (Intel Xeon).", "Our DFT code, r²SCAN DFPT Γ-point phonons, permittivity and Born charges with their ground state (32 atoms, 24 k-points, further k-points of its own for the field's response): 65 s on 16 vCPUs (AMD EPYC).", "pydefect, finite-size charge corrections, 36 runs: 2 to 4 s each on 4 vCPUs, summing to 85 s.", "Its runs, timed or not, include those on the perfect crystal, and any on an element, but not those behind its hull of competing phases."]}}